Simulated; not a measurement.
{"material": "amorphous SiO₂/largely crystalline HfO₂ with an oxide layer of 75% Zr and 25% Nd", "family": "dipole layers between amorphous silica and largely crystalline hafnia", "design": {"dopant": "Zr", "codopant": "Nd", "share": 25}, "added_cations_1e14_per_cm2": {"Nd": 1.81, "Zr": 5.44}, "method": "Learned potentials made this structure. NEP89 quenched the two films, and PET-MAD relaxed them, and then, with every mass set to 25 u, melted the middle of the stack at 5000 K, held it at 3200 K for 4.5 ps, cooled it to 1400 K in 9 ps and then to 100 K, and relaxed it. r²SCAN in our DFT code at 500 eV (PAW, Γ point, dipole correction) then relaxed it for up to 12 steps, towards 0.12 eV/Å. Atoms tagged 0 stayed where the potentials put them, and those tagged 2 moved as one body. The undoped stacks' and crystalline oxides' values were calculated beforehand in our DFT code, with the same PAW files. A threshold shift is the vacuum step of a blank, which is the same stack with a layer of HfO₂, less this stack's. The learned potential is poor for open 4f shells, so it melted La in place of Nd, and only the DFT relaxation tells the two apart. There Nd is trivalent, with its 4f electrons held in the core, so their levels are left out of the gap.", "check_against_measurements": "This method missed its check: for six elements, differences between mean shifts were 0.32 V off, where 0.25 was allowed and predicting no change gives 0.44. That supports a large change's direction, and not its size. The other quantities are unchecked. No measured shift was compared for Nd. No measured shift was compared for Zr.", "limits": "There is no silicon channel, gate metal or fixed charge, and the layer was put at the interface by hand. The potentials have no explicit long-range electrostatics. PET-MAD's energies favour large dipoles more than r²SCAN's do, so it probably exaggerates differences between layers. The slab's free faces can set its gap. The melt's height is fixed by an assumed volume for each oxide, which the added thickness mostly repeats.", "note": "This is one small glass. Its step scatters from glass to glass by 0.6 to 1.2 V, depending on the layer, so only the mean of many is a prediction. A state's shares are as our DFT code divides it among the atoms, and another division would give other shares.", "caution": "Some of these results are doubtful; see the notes after them.", "zero_of_the_shifts": "The blank only adds HfO₂ to HfO₂, which should shift nothing, yet its vacuum step lies 0.26 ± 0.05 V from that of the stack with no layer, for an unknown cause. So the zero of these shifts is unsure by about that much, and those from the blank were mostly more negative than the measured ones. This layer's mean shift is negative from the blank and positive from the stack with no layer, so the calculation doesn't show which way it moves a threshold.", "threshold_shift_of_all_cells_V": {"mean": -0.208, "standard_error": 0.073, "cells": 128, "mean_from_the_stack_with_no_layer": 0.056}, "r2SCAN": {"vacuum_step_hafnia_less_silica_eV": -1.823, "slab_gap_eV": 3.849, "highest_filled_state_shares": {"O": 0.94, "Si": 0.04, "Hf": 0.0, "Zr": 0.0, "Nd": 0.01}, "lowest_empty_state_shares": {"O": 0.39, "Si": 0.0, "Hf": 0.61, "Zr": 0.0, "Nd": 0.0}, "threshold_shift_V": 0.485, "largest_force_left_eV_per_angstrom": 0.054, "dopants": {"Nd": {"effective_coordination_number": 5.21, "oxygen_bond_angstrom": 2.344, "share_of_its_oxygens_on_Si": 0.56, "share_of_its_oxygens_on_Hf": 0.44}, "Zr": {"effective_coordination_number": 5.63, "oxygen_bond_angstrom": 2.112, "share_of_its_oxygens_on_Si": 0.3, "share_of_its_oxygens_on_Hf": 0.59}}, "Si_O_Si_bridges": 41, "oxygens_on_one_Si": 14, "O_O_bonds": 0}, "structure_from_the_learned_potentials": {"cell_angstrom": [10.5, 10.5, 29.0], "elements": "O Si O O O O Si O O O Si O O O Si O O Si O Si O Si O O O Si O Si Si O Si Si O O O O Si O O O O O Si O O O O O Si Si Si Si O O O O O O O O Si O O Si Si Si O O Si O Si O Hf O O O Hf Hf Hf O O O Hf Hf O O O Hf Hf O O Hf O O O O Hf O O Hf Hf Hf O O O O O O Hf O Hf O O O O O Hf O Hf Hf O Hf O Hf O O O O O O Hf O Hf O O O O O Hf Hf O O O O O O O Zr O O O Zr O O O Zr Zr O Zr O O O Zr Nd O O Nd", "tags": "10101111011001011011101010001011110111000010000100101010010000010110110022222221112212211212111112211222112221112121212121212121221122121211121111111111111111111111111", "positions_angstrom": [[7.126, 2.199, 13.503], [9.276, 6.598, 8.739], [1.105, 10.451, 10.112], [2.996, 5.014, 5.022], [7.244, 3.141, 10.534], [9.49, 9.11, 10.853], [6.265, 4.335, 11.059], [4.91, 1.09, 13.287], [1.563, 6.036, 6.753], [0.816, 7.493, 11.734], [3.664, 0.014, 12.83], [9.256, 2.443, 7.307], [2.486, 1.594, 8.746], [10.328, 0.49, 12.487], [8.118, 1.306, 7.196], [9.141, 1.108, 10.273], [6.693, 6.936, 14.017], [5.619, 5.34, 8.293], [3.402, 0.358, 11.237], [2.67, 0.298, 9.782], [0.684, 5.31, 13.105], [3.418, 9.474, 7.276], [9.778, 4.069, 18.445], [8.483, 7.932, 8.221], [4.424, 9.091, 13.087], [4.455, 5.193, 5.725], [5.246, 6.572, 5.363], [1.819, 4.564, 6.09], [6.518, 0.821, 12.875], [4.248, 5.209, 7.383], [3.438, 4.052, 12.276], [1.053, 3.731, 10.246], [7.157, 4.575, 17.95], [1.146, 5.341, 10.437], [0.328, 7.123, 8.686], [9.032, 6.52, 10.336], [10.203, 0.077, 10.935], [2.516, 3.328, 11.098], [0.644, 3.569, 8.594], [4.739, 2.2, 7.439], [10.146, 8.079, 6.311], [4.772, 8.794, 6.7], [9.709, 7.61, 11.361], [6.522, 4.073, 7.774], [7.016, 1.912, 6.162], [3.622, 9.763, 8.879], [6.17, 6.789, 7.821], [6.741, 0.722, 11.268], [5.922, 2.996, 6.683], [5.887, 7.631, 6.448], [7.603, 1.574, 10.169], [8.675, 8.676, 6.795], [2.39, 0.159, 13.779], [8.685, 10.321, 6.844], [10.438, 3.113, 11.191], [0.257, 4.085, 5.986], [2.465, 3.141, 6.611], [8.879, 7.343, 12.742], [2.119, 8.528, 7.129], [7.323, 1.287, 8.61], [10.026, 3.853, 7.44], [3.101, 0.407, 6.543], [5.366, 3.873, 5.423], [7.811, 6.146, 13.161], [0.922, 7.451, 7.192], [7.296, 5.384, 16.502], [7.107, 5.371, 11.939], [9.201, 5.213, 7.84], [1.47, 5.99, 11.885], [5.551, 5.194, 9.877], [3.167, 1.871, 7.291], [7.318, 8.254, 5.957], [9.645, 2.339, 22.448], [8.29, 9.343, 23.909], [3.04, 5.839, 23.919], [8.29, 5.839, 23.91], [9.658, 5.838, 22.442], [6.988, 4.086, 23.548], [9.658, 9.34, 22.44], [9.422, 5.83, 20.304], [7.005, 10.017, 13.688], [4.169, 2.67, 16.286], [1.743, 7.589, 23.549], [6.995, 7.59, 23.54], [6.863, 2.524, 19.604], [8.232, 0.603, 21.958], [5.84, 2.341, 23.977], [0.368, 2.324, 18.727], [8.082, 7.496, 19.925], [2.982, 4.082, 21.967], [1.141, 5.593, 16.713], [1.735, 0.591, 23.556], [6.634, 0.192, 18.538], [6.907, 5.764, 20.146], [4.051, 9.307, 20.272], [4.107, 5.881, 20.334], [5.298, 9.184, 17.79], [0.588, 2.339, 23.978], [5.511, 4.087, 22.164], [10.463, 5.68, 14.965], [2.973, 3.986, 19.789], [4.406, 5.84, 22.446], [0.262, 4.087, 22.165], [5.85, 5.844, 23.968], [9.327, 1.101, 15.047], [9.377, 2.361, 20.327], [2.994, 7.591, 21.964], [5.51, 0.593, 22.164], [4.393, 2.341, 22.455], [1.978, 3.396, 17.959], [2.816, 0.478, 19.82], [1.677, 5.749, 19.647], [5.851, 9.338, 23.97], [9.082, 9.452, 20.152], [5.52, 7.591, 22.152], [4.567, 4.119, 18.499], [6.988, 0.592, 23.547], [9.218, 0.944, 18.224], [4.405, 9.341, 22.448], [0.044, 9.39, 18.472], [3.031, 2.342, 23.937], [2.732, 7.643, 19.852], [8.232, 4.08, 21.96], [8.15, 4.13, 19.76], [0.598, 5.843, 23.972], [4.128, 0.406, 18.136], [3.039, 9.342, 23.92], [6.567, 4.435, 15.376], [0.262, 0.594, 22.165], [2.98, 0.603, 21.969], [5.506, 5.945, 18.696], [3.988, 7.443, 18.224], [1.737, 4.086, 23.555], [8.282, 2.341, 23.927], [1.443, 7.872, 18.004], [0.272, 7.59, 22.155], [4.182, 8.621, 15.954], [8.245, 7.592, 21.955], [7.985, 0.825, 19.857], [0.111, 5.934, 18.405], [4.131, 2.195, 20.171], [0.598, 9.337, 23.971], [0.65, 3.718, 15.104], [1.612, 2.341, 20.237], [6.254, 6.586, 16.863], [3.055, 5.666, 12.19], [1.095, 7.492, 14.989], [2.502, 3.907, 15.96], [1.487, 9.281, 20.096], [6.389, 8.035, 19.08], [6.646, 9.413, 16.26], [5.334, 2.115, 18.078], [8.873, 5.796, 16.338], [3.508, 5.605, 15.842], [1.311, 0.55, 18.299], [2.64, 7.286, 16.334], [8.172, 0.376, 16.417], [5.039, 3.777, 11.968], [5.754, 8.6, 14.516], [6.554, 1.833, 16.388], [9.421, 7.564, 18.456], [8.741, 5.047, 13.897], [5.523, 2.912, 14.766], [0.387, 9.809, 14.401], [3.457, 3.556, 13.864], [9.791, 9.513, 16.595], [9.682, 2.805, 13.267]]}, "structure_after_r2SCAN": {"cell_angstrom": [10.5, 10.5, 29.0], "elements": "O Si O O O O Si O O O Si O O O Si O O Si O Si O Si O O O Si O Si Si O Si Si O O O O Si O O O O O Si O O O O O Si Si Si Si O O O O O O O O Si O O Si Si Si O O Si O Si O Hf O O O Hf Hf Hf O O O Hf Hf O O O Hf Hf O O Hf O O O O Hf O O Hf Hf Hf O O O O O O Hf O Hf O O O O O Hf O Hf Hf O Hf O Hf O O O O O O Hf O Hf O O O O O Hf Hf O O O O O O O Zr O O O Zr O O O Zr Zr O Zr O O O Zr Nd O O Nd", "tags": "10101111011001011011101010001011110111000010000100101010010000010110110022222221112212211212111112211222112221112121212121212121221122121211121111111111111111111111111", "positions_angstrom": [[7.096, 2.153, 13.424], [9.276, 6.598, 8.739], [1.069, 10.431, 10.051], [2.996, 5.014, 5.022], [7.215, 3.099, 10.573], [9.435, 9.122, 10.815], [6.225, 4.322, 11.005], [4.887, 1.084, 13.167], [1.563, 6.036, 6.753], [0.901, 7.583, 11.528], [3.648, -0.018, 12.778], [9.256, 2.443, 7.307], [2.486, 1.594, 8.746], [10.31, 0.455, 12.45], [8.118, 1.306, 7.196], [9.135, 1.152, 10.298], [6.718, 6.989, 13.806], [5.619, 5.34, 8.293], [3.354, 0.349, 11.207], [2.641, 0.286, 9.754], [0.777, 5.448, 12.93], [3.418, 9.474, 7.276], [9.273, 4.103, 17.946], [8.483, 7.932, 8.221], [4.459, 9.091, 13.018], [4.455, 5.193, 5.725], [5.246, 6.572, 5.363], [1.819, 4.564, 6.09], [6.494, 0.763, 12.841], [4.248, 5.209, 7.383], [3.431, 4.113, 12.095], [1.128, 3.742, 10.178], [6.731, 4.844, 17.505], [1.188, 5.36, 10.309], [0.328, 7.123, 8.686], [9.065, 6.522, 10.332], [10.19, 0.072, 10.898], [2.66, 3.391, 10.851], [0.644, 3.569, 8.594], [4.739, 2.2, 7.439], [10.146, 8.079, 6.311], [4.772, 8.794, 6.7], [9.774, 7.638, 11.301], [6.522, 4.073, 7.774], [7.016, 1.912, 6.162], [3.622, 9.763, 8.879], [6.17, 6.789, 7.821], [6.757, 0.612, 11.245], [5.922, 2.996, 6.683], [5.887, 7.631, 6.448], [7.582, 1.536, 10.17], [8.675, 8.676, 6.795], [2.424, 0.191, 13.76], [8.685, 10.321, 6.844], [10.611, 3.074, 11.174], [0.257, 4.085, 5.986], [2.465, 3.141, 6.611], [9.015, 7.27, 12.719], [2.119, 8.528, 7.129], [7.323, 1.287, 8.61], [10.026, 3.853, 7.44], [3.101, 0.407, 6.543], [5.366, 3.873, 5.423], [7.757, 6.172, 12.913], [0.922, 7.451, 7.192], [6.929, 5.566, 16.019], [7.024, 5.545, 11.639], [9.201, 5.213, 7.84], [1.555, 6.086, 11.693], [5.388, 5.065, 9.835], [3.167, 1.871, 7.291], [7.318, 8.254, 5.957], [9.09, 2.37, 21.979], [7.735, 9.373, 23.44], [2.484, 5.869, 23.45], [7.734, 5.869, 23.441], [9.102, 5.868, 21.973], [6.433, 4.117, 23.079], [9.102, 9.371, 21.971], [8.906, 5.871, 19.83], [6.975, 10.067, 13.838], [3.843, 2.71, 15.933], [1.188, 7.619, 23.08], [6.439, 7.62, 23.071], [6.381, 2.635, 19.101], [7.676, 0.633, 21.489], [5.285, 2.372, 23.508], [-0.178, 2.349, 18.226], [7.546, 7.511, 19.48], [2.426, 4.112, 21.498], [0.786, 5.662, 16.307], [1.18, 0.621, 23.087], [5.829, 0.272, 18.488], [6.36, 5.773, 19.747], [3.514, 9.332, 19.738], [3.574, 5.91, 19.878], [4.672, 9.29, 17.601], [0.032, 2.37, 23.509], [4.955, 4.117, 21.695], [10.207, 5.825, 14.548], [2.443, 4.038, 19.319], [3.85, 5.87, 21.977], [-0.294, 4.117, 21.696], [5.294, 5.875, 23.499], [9.332, 1.276, 14.902], [8.862, 2.41, 19.856], [2.438, 7.622, 21.495], [4.954, 0.624, 21.695], [3.838, 2.371, 21.986], [1.506, 3.398, 17.521], [2.21, 0.529, 19.347], [1.129, 5.764, 19.174], [5.295, 9.368, 23.501], [8.516, 9.472, 19.722], [4.965, 7.621, 21.683], [4.069, 4.18, 18.07], [6.433, 0.622, 23.078], [8.631, 0.9, 17.789], [3.849, 9.371, 21.979], [-0.55, 9.419, 18.051], [2.476, 2.372, 23.468], [2.141, 7.654, 19.407], [7.677, 4.111, 21.491], [7.652, 4.189, 19.292], [0.043, 5.873, 23.504], [3.458, 0.502, 17.679], [2.484, 9.373, 23.451], [6.291, 4.511, 14.947], [-0.294, 0.624, 21.696], [2.425, 0.633, 21.5], [5.014, 6.002, 18.246], [3.45, 7.434, 17.841], [1.181, 4.117, 23.086], [7.726, 2.372, 23.458], [0.912, 7.924, 17.605], [-0.283, 7.62, 21.686], [3.788, 8.693, 15.705], [7.69, 7.622, 21.486], [7.429, 0.876, 19.416], [-0.434, 5.981, 17.89], [3.596, 2.242, 19.728], [0.042, 9.367, 23.502], [0.363, 3.766, 14.743], [1.055, 2.352, 19.749], [5.805, 6.744, 16.278], [3.135, 5.738, 11.99], [0.773, 7.689, 14.672], [2.186, 3.961, 15.581], [0.925, 9.346, 19.673], [5.833, 8.0, 18.681], [6.204, 9.493, 16.219], [4.793, 2.129, 17.742], [8.533, 5.941, 15.924], [3.17, 5.68, 15.468], [0.73, 0.567, 17.794], [2.269, 7.327, 15.994], [7.806, 0.441, 15.796], [5.071, 3.798, 12.034], [5.575, 8.451, 14.59], [6.204, 1.85, 16.121], [8.873, 7.603, 18.01], [8.61, 4.941, 13.528], [5.272, 2.918, 14.476], [0.381, 10.029, 14.406], [3.244, 3.552, 13.62], [9.28, 9.498, 16.157], [9.523, 2.774, 13.095]]}, "notes_on_the_results": {"known_limit": "Where our DFT code holds a lanthanide's 4f shell in the core, it uses pslibrary's PAW files with an added f projector. That projector was set by agreement with VASP, so a repeat in VASP isn't wholly independent. "}, "run_times": ["melt and quench of 2 cells with the learned potential PET-MAD, 64 runs (167 atoms): 2,151 to 5,577 s each on 4 vCPUs (AMD EPYC, Intel Xeon).", "r²SCAN relaxation in our DFT code, 128 runs (167 atoms): 138 to 775 s each on 16 vCPUs (AMD EPYC, Intel Xeon).", "HSE06 single point in our DFT code, 4 runs (167 atoms): 468 to 963 s each on 16 vCPUs (AMD EPYC, Intel Xeon)."]}